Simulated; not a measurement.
{"series": "H adatoms on faces of Mo", "what_changes": "the face", "about": "These values are gathered from the members' own records, and the series may have further members that aren't given here. A pair of members is compared in the methods that have both. The methods disagree on it if two put it in opposite orders, each by more than any stated margin, and it's otherwise too close to tell if one is within that margin. Signs are counted likewise. A percentage is null where the mean size is within the margin. Agreement between methods doesn't show that they're right.", "quantities": [{"quantity": "barrier for hopping, in the easiest direction, in eV", "methods_and_checks": ["Plane-wave PAW in the DFT code. Sites and paths were searched on a learned potential that was corrected to each member's first method, and were converged in every semilocal one, while any hybrid's values are single points. A barrier for hopping is the highest saddle on the lowest route that was found from the adatom's lowest site to a copy of it, less that site's energy. On flat faces, mostly of metals, r²SCAN+rVV10's barriers have a median error of 26% against 87 measurements, which misses our mark of 20%."], "members": [{"member": "Mo(100)", "note": "Its own record lists a doubt.", "PBEsol": 0.192, "r²SCAN+rVV10": 0.264}, {"member": "Mo(110)", "r²SCAN+rVV10": 0.102, "PBEsol": 0.109, "RPBE": 0.073}, {"member": "Mo(211)", "note": "Its own record lists a doubt.", "r²SCAN+rVV10": 0.418, "PBEsol": 0.326, "RPBE": 0.383}], "agreement": {"margin": 0.02, "all methods": {"on_each_member's_sign": {"agree": 3, "disagree": 0}, "on_each_pair's_order": {"agree": 3, "disagree": 0}}, "r²SCAN+rVV10 against PBEsol": {"on_each_member's_sign": {"agree": 3, "disagree": 0}, "on_each_pair's_order": {"agree": 3, "disagree": 0}, "mean_difference": 0.0523, "mean_absolute_difference_as_percent_of_the_mean_size": 27.3, "mean_absolute_difference_in_changes_between_members_as_percent_of_their_mean_size": 45.6}, "RPBE against PBEsol": {"on_each_member's_sign": {"agree": 2, "disagree": 0}, "on_each_pair's_order": {"agree": 1, "disagree": 0}, "mean_difference": 0.0105, "mean_absolute_difference_as_percent_of_the_mean_size": 21.4, "mean_absolute_difference_in_changes_between_members_as_percent_of_their_mean_size": 42.9}}}, {"quantity": "barrier for hopping, in any other direction, in eV", "methods_and_checks": ["Plane-wave PAW in the DFT code. Sites and paths were searched on a learned potential that was corrected to each member's first method, and were converged in every semilocal one, while any hybrid's values are single points. A barrier for hopping is the highest saddle on the lowest route that was found from the adatom's lowest site to a copy of it, less that site's energy. On flat faces, mostly of metals, r²SCAN+rVV10's barriers have a median error of 26% against 87 measurements, which misses our mark of 20%."], "members": [{"member": "Mo(100)", "note": "Its own record lists a doubt.", "PBEsol": 0.204, "r²SCAN+rVV10": 0.264}, {"member": "Mo(110)", "r²SCAN+rVV10": 0.19, "PBEsol": 0.183, "RPBE": 0.191}, {"member": "Mo(211)", "note": "Its own record lists a doubt.", "r²SCAN+rVV10": 0.489, "PBEsol": 0.4, "RPBE": 0.481}], "agreement": {"margin": 0.02, "all methods": {"on_each_member's_sign": {"agree": 3, "disagree": 0}, "on_each_pair's_order": {"agree": 3, "disagree": 0}}, "r²SCAN+rVV10 against PBEsol": {"on_each_member's_sign": {"agree": 3, "disagree": 0}, "on_each_pair's_order": {"agree": 3, "disagree": 0}, "mean_difference": 0.052, "mean_absolute_difference_as_percent_of_the_mean_size": 19.8, "mean_absolute_difference_in_changes_between_members_as_percent_of_their_mean_size": 37.8}, "RPBE against PBEsol": {"on_each_member's_sign": {"agree": 2, "disagree": 0}, "on_each_pair's_order": {"agree": 1, "disagree": 0}, "mean_difference": 0.0445, "mean_absolute_difference_as_percent_of_the_mean_size": 15.3, "mean_absolute_difference_in_changes_between_members_as_percent_of_their_mean_size": 33.6}}}, {"quantity": "adsorption energy, in eV", "methods_and_checks": ["Plane-wave PAW in the DFT code. Sites and paths were searched on a learned potential that was corrected to each member's first method, and were converged in every semilocal one, while any hybrid's values are single points. An adsorption energy is from the clean slab and the free atom, and is negative where the atom binds. Against 26 measured adsorption energies of metal atoms, nearly all on metals, r²SCAN+rVV10's median error is 26% (0.53 eV; always guessing the measured median gives 15%), and it binds too strongly in 21. That misses our mark of 10%."], "members": [{"member": "Mo(100)", "note": "Its own record lists a doubt.", "PBEsol": -3.175, "r²SCAN+rVV10": -3.185, "RPBE": -2.928}, {"member": "Mo(110)", "r²SCAN+rVV10": -3.141, "PBEsol": -3.166, "RPBE": -2.871}, {"member": "Mo(211)", "note": "Its own record lists a doubt.", "r²SCAN+rVV10": -3.24, "PBEsol": -3.209, "RPBE": -2.977}], "agreement": {"margin": 0.02, "all methods": {"on_each_member's_sign": {"agree": 3, "disagree": 0}, "on_each_pair's_order": {"agree": 2, "disagree": 0, "too_close_to_tell": 1}}, "r²SCAN+rVV10 against PBEsol": {"on_each_member's_sign": {"agree": 3, "disagree": 0}, "on_each_pair's_order": {"agree": 2, "disagree": 0, "too_close_to_tell": 1}, "mean_difference": -0.00533, "mean_absolute_difference_as_percent_of_the_mean_size": 0.7, "mean_absolute_difference_in_changes_between_members_as_percent_of_their_mean_size": 130.2}, "RPBE against PBEsol": {"on_each_member's_sign": {"agree": 3, "disagree": 0}, "on_each_pair's_order": {"agree": 2, "disagree": 0, "too_close_to_tell": 1}, "mean_difference": 0.258, "mean_absolute_difference_as_percent_of_the_mean_size": 8.1, "mean_absolute_difference_in_changes_between_members_as_percent_of_their_mean_size": 146.5}}}]}